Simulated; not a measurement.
{"formula": "CaHgSn", "space_group": "P6_3mc", "property": "Bader charges", "method": {"name": "r²SCAN, with Bader's analysis of the density", "program": "our DFT code", "known_error": "In our tests on over 100 crystals, our DFT code's and VASP's mean charges of an element differed by 0.01 e in the median, and by about 0.3 e at most, in perchlorates, where our DFT code's match a calculation with all the electrons."}, "notes": ["A Bader charge is not an oxidation state: in a salt it's usually smaller, and in an alloy it also counts how the atoms share the space.", "Our own script averages the atoms' charges, and gives any maximum of the density on a bond between two like atoms of a non-metal or metalloid to those atoms.", "Electrons between the atoms, as in an electride, count as an atom's unless the density has a maximum there.", "The values leave out spin–orbit coupling."], "values": {"mean_charges_e": {"Ca": 1.39, "Hg": -0.88, "Sn": -0.52}, "mean_basin_volumes_Å3": {"Ca": 15.0, "Hg": 31.4, "Sn": 32.7}}, "structure": {"cell": {"a": 4.834, "c": 7.809}, "sites": [["Ca", "2a", 0, 0, 0], ["Hg", "2b", "1/3", "2/3", 0.1854], ["Sn", "2b", "1/3", "2/3", 0.7873]], "relaxed_in": "r²SCAN", "starting_structure": "a calculated one from the Materials Project"}, "ground_state": {"method": "r²SCAN", "program": "our DFT code", "energy_above_hull_meV_per_atom": 0, "magnetic_order": "none"}, "run_times": {"this_property": ["Our DFT code, r²SCAN single point with Bader charges (6 atoms, 700 k-points): 17 s on 4 vCPUs (AMD EPYC)."]}}